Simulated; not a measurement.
{"formula": "CsNaSnBr6", "space_group": "P312", "property": "refractive index and optical absorption", "method": {"name": "r²SCAN+rVV10 by independent particles, moved to HSE06's gap, without excitons, local fields, phonons or spin–orbit coupling", "program": "dft", "known_error": "In our tests on 54 crystals with direct gaps over 1.2 eV, it missed the refractive index measured below the gap by 3% on average, while Abbe numbers were about a quarter too high, and absorption near the edge was often only half the measured."}, "notes": ["The onsets share the error of HSE06's gap. In our tests on 31 oxides and halides of Zn, Cd, Ga, In, Ge, Sn or Sb, HSE06's gap was nearly always narrower than the measured one, by 0.55 eV on average.", "The remaining notes are on the crystal's structure and ground state.", "The gap of a halide in r²SCAN+rVV10 is typically 25 to 35% too narrow, by our tests."], "caution": "Some of these results are doubtful; see the notes after them.", "structure": {"cell": {"a": 7.201, "c": 7.885}, "sites": [["Cs", "1a", 0, 0, 0], ["Na", "1d", "1/3", "2/3", 0.5], ["Sn", "1f", "2/3", "1/3", 0.5], ["Br", "6l", 0.378, 0.03, 0.694]], "relaxed_in": "r²SCAN+rVV10", "starting_structure": "a calculated one from the Alexandria database"}, "values": {"refractive_index_at_long_wavelengths": 1.74, "electronic_permittivity": 3.03, "refractive_index_at_589_nm": 1.79, "birefringence_at_long_wavelengths": 0.003, "birefringence_at_589_nm": 0.008, "abbe_number": 18, "onset_of_direct_absorption_at_1_per_μm_eV": 3.38, "onset_above_band_gap_eV": 0.17, "onset_of_direct_absorption_at_10_per_μm_eV": 3.72, "direct_absorption_at_589_nm_per_μm": 0, "efficiency_of_an_ideal_solar_cell_0.5_μm_thick_by_direct_absorption_percent": 1.8}, "ground_state": {"method": "r²SCAN+rVV10", "program": "dft", "energy_above_hull_meV_per_atom": 78, "magnetic_order": "none"}, "notes_on_the_results": {"notes": ["Every transition is moved up by 0.73 eV, which makes the least direct gap 3.26 eV, as in HSE06. The band gap in HSE06 is 3.21 eV, and without phonons nothing is absorbed between the two.", "The transition across r²SCAN+rVV10's least direct gap, at Γ, is forbidden or nearly so: its Kane energy 2|p|²/m is under 0.01 eV. The first transition at that point whose mean Kane energy is 1 eV or more lies 0.13 eV higher.", "The polarisations' onsets lie close together: their spread, from where one reaches 1 per μm to where all do, is 0.02 eV.", "Up to 10 eV, the mean ε₂, smoothed by 0.1 eV, has peaks of 1.3 at 3.9 eV, 7.6 at 6.3 eV and 5.6 at 8.1 eV.", "Spin–orbit coupling, which is left out, narrows the least direct gap by 0.13 eV, and may move the onsets by as much."]}, "run_times": {"this_property": ["HSE06 single point with band energies (9 atoms, 48 k-points, bands at 5 k-points): 48 s on 16 vCPUs (Intel Xeon).", "r²SCAN+rVV10 single point with independent-particle optics (9 atoms, 4×4×4 k-mesh, 97 bands, k·p interpolation between the k-points): 90 s on 4 vCPUs (Intel Xeon).", "r²SCAN+rVV10 single point with independent-particle optics (9 atoms, 4×4×4 k-mesh, 1 k-point for the optics, 24 empty bands): 24 s on 4 vCPUs (Intel Xeon).", "Together these used 20 vCPU-minutes."]}}